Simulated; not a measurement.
{"formula": "SrCu3Al2", "space_group": "Cmcm", "property": "electric field gradients and quadrupole couplings", "method": {"name": "r²SCAN", "program": "dft", "known_error": "In our tests on 74 crystals, 83 quadrupole couplings of various elements lay typically 10% from the measured ones, and within 25% four times in five, though small ones can be far off."}, "notes": ["The gradients are for atoms at rest. Vzz is the tensor's principal value of largest size. A coupling is the size of eQVzz/h, for the isotope's tabulated quadrupole moment Q (Stone, IAEA, INDC(NDS)-0833, 2021). A site's number counts its element's sites in the structure's order."], "caution": "Some of these results are doubtful; see the notes after them.", "values": {"sites": {"Sr": {"Vzz_1e21_V_per_m2": -3.53, "asymmetry": 0.72, "isotope": "87Sr", "quadrupole_coupling_size_MHz": 26.0, "highest_NQR_line_MHz": 4.15}, "Cu1": {"Vzz_1e21_V_per_m2": -2.67, "asymmetry": 0.68, "Vzz_axis": "along a", "isotope": "63Cu", "quadrupole_coupling_size_MHz": 14.2, "highest_NQR_line_MHz": 7.64}, "Cu2": {"Vzz_1e21_V_per_m2": 3.35, "asymmetry": 0.66, "Vzz_axis": "at 89° to its shortest bond (to Al)", "isotope": "63Cu", "quadrupole_coupling_size_MHz": 17.8, "highest_NQR_line_MHz": 9.52}, "Al": {"Vzz_1e21_V_per_m2": -0.84, "asymmetry": 0.9, "isotope": "27Al", "quadrupole_coupling_size_MHz": 2.96, "highest_NQR_line_MHz": 0.796}}}, "structure": {"cell": {"a": 10.137, "b": 8.082, "c": 5.237}, "sites": [["Sr", "4c", 0, 0.1804, 0.25], ["Cu", "4c", 0, 0.5765, 0.25], ["Cu", "8g", 0.1954, 0.7696, 0.25], ["Al", "8e", 0.2952, 0, 0]], "relaxed_in": "r²SCAN", "starting_structure": "a calculated one from the Alexandria database"}, "ground_state": {"method": "r²SCAN", "program": "dft", "energy_above_hull_meV_per_atom": 29, "magnetic_order": "none"}, "notes_on_the_results": {"notes": ["By Löwdin's projections, Cu1's d orbitals hold 9.74 electrons, and dxy + dx²−y² − (dxz + dyz)/2 − dz² is +0.05, with z along the axis of Vzz; Cu2's d orbitals hold 9.74 electrons, and dxy + dx²−y² − (dxz + dyz)/2 − dz² is −0.06, with z along the axis of Vzz. These counts move charge from anions to cations, so they compare only between sites with like neighbours, and to about 0.03 electron. A positive imbalance makes Vzz more positive, but uneven p orbitals, which aren't counted, often outweigh it.", "At Sr and Al, a coarser mesh of k-points may change the gradient by up to a quarter, or by 0.04 × 10²¹ V/m² where it is small.", "Where the asymmetry is near 1, Vzz's sign and axis say little."]}, "run_times": {"this_property": ["r²SCAN single point with electric field gradients, 2 runs (12 atoms): 8 s (448 k-points) and 11 s (900 k-points) on 16 vCPUs (AMD EPYC).", "r²SCAN single point (12 atoms, 448 k-points): 14 s on 16 vCPUs (AMD EPYC).", "Together these used 8.8 vCPU-minutes."]}}